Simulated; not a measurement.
{"formula": "PtSe2", "space_group": "Pbca", "property": "Bader charges", "method": {"name": "r²SCAN+rVV10, with Bader's analysis of the density", "program": "our DFT code", "known_error": "In our tests on over 100 crystals, our DFT code's and VASP's mean charges of an element differed by 0.01 e in the median, and by about 0.3 e at most, in perchlorates, where our DFT code's match a calculation with all the electrons."}, "notes": ["A Bader charge is not an oxidation state: in a salt it's usually smaller, and in an alloy it also counts how the atoms share the space.", "Our own script averages the atoms' charges, and gives any maximum of the density on a bond between two like atoms of a non-metal or metalloid to those atoms.", "The values leave out spin–orbit coupling."], "caution": "The crystal's structure or ground state is in some doubt; see the notes after the results.", "structure": {"cell": {"a": 5.708, "b": 5.856, "c": 8.227}, "sites": [["Pt", "4a", 0, 0, 0], ["Se", "8c", 0.1124, 0.1207, 0.4099]], "relaxed_in": "r²SCAN+rVV10", "starting_structure": "a calculated one from the Alexandria database"}, "values": {"mean_charges_e": {"Pt": 0.01, "Se": -0.01}, "mean_basin_volumes_Å3": {"Pt": 22.5, "Se": 23.1}}, "ground_state": {"method": "r²SCAN+rVV10", "program": "our DFT code", "energy_above_hull_meV_per_atom": 133, "magnetic_order": "none"}, "notes_on_the_results": {"notes": ["The remaining notes are on the crystal's structure and ground state.", "The crystal lies 133 meV per atom above another structure of this formula, a measured one (COD 1539198) in space group P-3m1.", "At its size, the gap in r²SCAN+rVV10 is typically 20 to 40% too narrow, by our tests, and can be under half the real one."]}, "run_times": {"this_property": ["Our DFT code, r²SCAN+rVV10 single point with Bader charges (12 atoms, 150 k-points): 26 s on 4 vCPUs (AMD EPYC)."]}}